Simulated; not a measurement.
{"formula": "PbVO3Cl", "space_group": "Pnma", "property": "refractive index and optical absorption", "method": {"name": "r²SCAN+rVV10 by independent particles, moved to HSE06's gap, without excitons, local fields, phonons or spin–orbit coupling", "program": "dft", "known_error": "In our tests on 54 crystals with direct gaps over 1.2 eV, it missed the refractive index measured below the gap by 3% on average, while Abbe numbers were about a quarter too high, and absorption near the edge was often only half the measured."}, "notes": ["Local fields would lower the index and the absorption most for light polarised perpendicular to its layers. In our tests on four layered semiconductors, that index less the one within the layers was 0.2 to 0.6 too high, so a large birefringence may be half the real one, and a small one many times too small or of the wrong sign. If p, d or f levels of Pb form a band edge, spin–orbit coupling mixes them, which can brighten a weak or forbidden transition, though not one that parity forbids, and can shrink the spread between polarisations.", "The onsets share the error of HSE06's gap. In our tests on 25 oxides of early transition metals to which it gave 2 to 4 eV, HSE06 missed the measured gap, mostly an edge of absorption, by 0.4 eV on average, and was usually too wide.", "In our tests on five halides of Tl or Pb, HSE06's gap with the coupling was 0.4 to 1.0 eV narrower than the measured one.", "The remaining notes are on the crystal's structure and ground state.", "In our tests on thirteen oxides of pentavalent V, the gap in r²SCAN was from 13% narrower than the measured one to 30% wider, and more often wider."], "values": {"refractive_index_at_long_wavelengths": 2.29, "electronic_permittivity": 5.26, "refractive_index_at_589_nm": 2.39, "refractive_index_at_589_nm_by_polarisation": {"along a": 2.38, "along b": 2.46, "along c": 2.34}, "birefringence_at_long_wavelengths": 0.106, "birefringence_at_589_nm": 0.12, "abbe_number": 16, "onset_of_direct_absorption_at_1_per_μm_eV": 3.34, "onset_above_band_gap_eV": 0.16, "onset_of_direct_absorption_at_10_per_μm_eV": 3.44, "direct_absorption_at_589_nm_per_μm": 0, "efficiency_of_an_ideal_solar_cell_0.5_μm_thick_by_direct_absorption_percent": 2.0}, "structure": {"cell": {"a": 10.026, "b": 5.247, "c": 7.093}, "sites": [["Pb", "4c", 0.1743, 0.25, 0.1051], ["V", "4c", 0.0287, 0.25, 0.5684], ["O", "4c", 0.1404, 0.25, 0.7313], ["O", "8d", 0.0894, 0.0061, 0.3875], ["Cl", "4c", 0.3951, 0.25, 0.4461]], "relaxed_in": "r²SCAN+rVV10", "starting_structure": "a measured one from the Crystallography Open Database"}, "ground_state": {"method": "r²SCAN+rVV10", "program": "dft", "energy_above_hull_meV_per_atom": 0, "magnetic_order": "none"}, "notes_on_the_results": {"notes": ["Every transition is moved up by 0.92 eV, which makes the least direct gap 3.30 eV, as in HSE06. The band gap in HSE06 is 3.18 eV, and without phonons nothing is absorbed between the two.", "The transition across r²SCAN+rVV10's least direct gap, at Γ, is weak: its Kane energy 2|p|²/m is 0.07 eV, as a mean over polarisations (0.20 along a, 0.00 along b and 0.00 along c). The first transition at that point whose mean Kane energy is 1 eV or more lies 1.18 eV higher.", "Some polarisation reaches 1 per μm at 3.30 eV, and at 3.46 eV all of them do, a spread of 0.15 eV. By axis, it is first reached at 3.30 eV along a, 3.46 eV along b and 3.34 eV along c.", "Up to 10 eV, the mean ε₂, smoothed, has peaks of 1.7 at 3.6 eV, 4.5 at 4.8 eV and 12 at 7.6 eV.", "Sunlight (AM1.5G) offers 1.1 mA/cm² above the band gap of 3.18 eV, of which a film 500 nm thick on a mirror, with no reflection at its front, absorbs 0.8 by direct transitions. With only the radiative loss of a perfect absorber with that gap, a film's efficiency would be 2.0%."]}, "run_times": {"this_property": ["HSE06 single point with band energies (24 atoms, 32 k-points, bands at 1 k-point): 42 s on 16 vCPUs (AMD EPYC).", "r²SCAN+rVV10 single point with independent-particle optics, 2 runs (24 atoms, 48 k-points): 43 s (1 k-point for the optics, 56 empty bands) and 12 min (98 empty bands) on 4 vCPUs (AMD EPYC).", "Together these used 61 vCPU-minutes."]}}